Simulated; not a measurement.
{"material": "amorphous Ge₃₅Se₃₅Te₃₀", "family": "selector and phase-change alloys", "design": {"base": "Ge", "second": "Te", "second_percent": 30, "third": "Se", "third_percent": 35, "fourth": null, "fourth_percent": 0}, "nominal_atomic_percent": {"Ge": 35.0, "Se": 35.0, "Te": 30.0}, "method": "One cell of this glass, which learned potentials quenched from the melt and DFT then relaxed. One cell's values scatter about the glass's. The melts were cooled under a load, which was chosen to bring six trial glasses near their measured densities. So fast a quench leaves more disorder than a real glass has, and the composition may really crystallise or unmix. VASP then calculated the cells in r²SCAN+rVV10 at one k-point, without spin. A cell counts as relaxed if no force is over 0.15 eV/Å. A learned potential proposes how the ions follow a strain or a field, and directions in which it slides are pinned. That can leave one cell's modulus a fifth too high. The moduli are Voigt's averages, an upper bound. Neighbours are counted within 0.4 Å of the sum of their covalent radii but not across four-membered rings, and their means are over the atoms. The mean bond length averages each kind of bond's median. The formation energy is from the elements' crystals and molecules, whose runs had their own cutoff and k-meshes, with no correction. The electrons' responses are plain r²SCAN's. The spectrum is of independent electrons on a finer mesh, with the empty bands raised by HSE06's shift. Tauc's line is fitted where α is 100,000 to 400,000 per cm. The index is at 1550 nm, from that spectrum alone. The index leaves out the defects' absorption, below the Tauc gap or under 0.25 eV in r²SCAN. A nearly gapless cell's index can be a fifth from the others'.", "check_against_measurements": {"summary": "Against measurements on chalcogenide films and glasses, this method's mean error, and its root-mean-square error in a change, were: density 3% low and 4% (32 cases, and 1 with no value); Young's modulus 14% low and 20% (32 cases); index 7% high and 11% (18 cases); dielectric constant κ 4% high and 24% (8 cases, and 2 with no value); Tauc gap 22% low and 29% (27 cases). Over amorphous materials of all sorts, they were 1% high and 2% for 50 bond lengths, and 1% high and 13% for 53 coordination numbers. Between like materials the Tauc gap did no better than predicting no change. There were too few cases to judge dielectric constant κ. No formation energy or thermal conductivity was compared.", "properties": {"density": {"bar": "met", "least_change_taken_as_resolved": "10%"}, "Young's modulus": {"bar": "missed, with an error in a change of 20%, against a bar of 13% and 44% for predicting no change", "least_change_taken_as_resolved": "22%"}, "refractive index": {"bar": "missed, with an error in a change of 11%, against a bar of 3.5% and 22% for predicting no change", "least_change_taken_as_resolved": "13%"}, "mean bond length": {"bar": "missed, with an error in a change of 2.7% among films, against a bar of 2% and 22% for predicting no change", "least_change_taken_as_resolved": "4%"}, "mean coordination number": {"bar": "missed, with an error in a change of 13% (15% among films), against a bar of 10% and 69% for predicting no change", "least_change_taken_as_resolved": "17%"}}, "failed": {"Tauc gap, between like materials": "an error in a change of 29%, against a bar of 9% and 24% for predicting no change"}}, "atoms_in_the_cell": {"Ge": 35, "Se": 35, "Te": 30}, "density_g_per_cm3": 4.832, "youngs_modulus_gpa": 20.037, "mean_coordination": 2.7, "mean_bond_length_angstrom": 2.51, "formation_energy_ev_per_atom": -0.076, "bulk_modulus_gpa": 15.049, "shear_modulus_gpa": 7.839, "failures": [], "structure_from_the_learned_potential": {"cubic_cell_side_angstrom": 14.676, "positions_angstrom": {"Ge": [[2.594, 9.823, 13.002], [2.649, 7.363, 10.289], [13.374, 4.572, 4.313], [1.484, 0.416, 13.354], [7.198, 9.177, 5.239], [3.672, 1.345, 0.605], [14.427, 14.267, 9.347], [0.905, 5.685, 4.216], [9.056, 14.213, 13.565], [5.272, 5.955, 7.992], [1.689, 7.092, 0.744], [10.115, 11.313, 5.202], [8.086, 4.404, 7.661], [12.889, 6.674, 11.297], [10.389, 3.677, 10.568], [4.411, 6.92, 3.823], [4.411, 8.176, 7.088], [12.647, 0.452, 12.883], [9.201, 0.127, 4.593], [14.675, 14.618, 1.738], [7.89, 11.056, 12.043], [5.513, 13.871, 6.523], [3.961, 14.484, 9.36], [8.779, 11.467, 3.193], [4.378, 4.945, 0.1], [1.713, 13.848, 6.568], [12.287, 2.129, 11.007], [11.379, 5.652, 2.146], [9.305, 3.39, 4.234], [3.249, 14.566, 3.502], [7.939, 2.247, 12.623], [12.694, 3.039, 6.215], [1.87, 2.868, 6.868], [14.13, 9.876, 9.759], [4.357, 11.976, 11.904]], "Se": [[2.215, 11.228, 11.137], [8.85, 0.409, 11.365], [4.912, 14.303, 1.867], [3.007, 9.143, 8.737], [11.268, 13.613, 14.144], [14.61, 12.528, 7.822], [9.668, 5.026, 5.99], [12.005, 6.586, 4.234], [8.047, 1.296, 0.116], [6.544, 10.814, 3.661], [7.581, 12.392, 13.979], [4.032, 0.957, 5.468], [12.969, 3.882, 2.034], [7.548, 1.871, 4.795], [5.86, 0.78, 8.477], [0.556, 7.547, 2.749], [1.922, 1.635, 2.415], [6.044, 11.13, 10.519], [14.038, 1.621, 14.445], [9.5, 9.138, 5.958], [8.976, 2.583, 8.955], [5.28, 3.162, 1.329], [9.348, 4.175, 12.625], [3.775, 7.879, 12.307], [14.223, 3.395, 11.248], [3.289, 8.654, 4.998], [4.294, 11.093, 14.105], [0.205, 7.381, 10.028], [3.692, 12.61, 7.939], [6.715, 6.936, 4.495], [5.891, 3.999, 6.779], [6.151, 9.747, 7.277], [4.246, 14.326, 11.776], [8.756, 13.7, 2.512], [1.348, 13.232, 0.249]], "Te": [[8.304, 8.557, 12.798], [1.88, 12.487, 4.203], [3.244, 4.579, 3.891], [11.223, 1.623, 3.875], [0.078, 1.49, 5.423], [13.074, 5.078, 13.298], [3.403, 5.021, 9.535], [11.272, 5.851, 9.377], [14.098, 9.716, 5.56], [5.623, 2.984, 11.71], [7.563, 6.477, 9.147], [12.15, 9.212, 11.743], [1.788, 1.376, 9.295], [9.787, 11.797, 10.401], [10.029, 9.046, 9.902], [14.338, 13.383, 11.824], [1.016, 6.748, 6.573], [12.22, 0.793, 8.814], [12.513, 11.633, 4.237], [10.058, 9.849, 1.641], [7.645, 8.818, 0.742], [12.406, 9.29, 7.719], [6.014, 5.438, 12.804], [14.543, 4.553, 7.825], [0.441, 9.064, 14.199], [9.289, 13.285, 6.709], [8.937, 4.753, 2.071], [1.807, 4.754, 14.269], [11.743, 7.222, 0.147], [4.357, 7.527, 1.187]]}}, "structure_relaxed_by_dft": {"cubic_cell_side_angstrom": 14.642, "positions_angstrom": {"Ge": [[2.578, 9.871, 12.924], [2.664, 7.3, 10.276], [13.267, 4.602, 4.435], [1.503, 0.612, 13.256], [7.16, 9.118, 5.244], [3.807, 1.332, 0.561], [14.341, 14.187, 9.342], [0.855, 5.667, 4.218], [8.957, 14.145, 13.609], [5.21, 5.898, 7.881], [1.669, 7.066, 0.722], [10.077, 11.232, 5.203], [8.031, 4.338, 7.624], [12.969, 6.65, 11.312], [10.344, 3.66, 10.604], [4.404, 6.882, 3.78], [4.336, 8.119, 7.026], [12.557, 0.47, 12.892], [9.136, 0.093, 4.567], [0.072, 14.544, 1.674], [7.914, 11.037, 12.058], [5.435, 13.803, 6.521], [3.946, 14.494, 9.361], [8.782, 11.351, 3.17], [4.449, 4.992, 0.011], [1.699, 13.844, 6.602], [12.231, 2.111, 10.984], [11.33, 5.623, 2.135], [9.267, 3.348, 4.186], [3.228, 14.578, 3.533], [7.848, 2.217, 12.671], [12.688, 3.055, 6.349], [1.859, 2.946, 6.757], [14.15, 10.069, 9.556], [4.395, 12.037, 11.831]], "Se": [[2.242, 11.279, 11.048], [8.714, 0.357, 11.405], [5.013, 14.368, 2.022], [2.975, 9.093, 8.721], [11.2, 13.595, 14.156], [14.492, 12.422, 7.822], [9.625, 4.964, 5.966], [11.89, 6.621, 4.209], [7.861, 1.227, 0.19], [6.529, 10.747, 3.646], [7.568, 12.269, 14.061], [3.89, 0.987, 5.571], [12.891, 3.814, 2.175], [7.482, 1.845, 4.712], [5.94, 0.66, 8.505], [0.466, 7.496, 2.7], [1.946, 1.65, 2.346], [6.179, 11.403, 10.44], [13.93, 1.627, 14.472], [9.471, 9.053, 5.944], [8.873, 2.575, 9.032], [5.361, 3.262, 1.292], [9.401, 4.023, 12.753], [3.807, 7.946, 12.248], [14.222, 3.325, 11.198], [3.3, 8.665, 4.908], [4.344, 11.093, 14.005], [0.263, 7.45, 10.041], [3.685, 12.549, 8.013], [6.694, 6.872, 4.488], [5.84, 3.914, 6.728], [6.086, 9.689, 7.27], [4.158, 14.393, 11.806], [8.823, 13.584, 2.482], [1.528, 13.316, 0.145]], "Te": [[8.229, 8.504, 12.728], [1.97, 12.439, 4.26], [3.173, 4.557, 3.795], [11.158, 1.555, 3.83], [0.063, 1.528, 5.371], [13.121, 5.012, 13.306], [3.367, 4.97, 9.468], [11.278, 5.842, 9.438], [14.092, 9.614, 5.453], [5.571, 2.983, 11.686], [7.502, 6.486, 8.998], [12.228, 9.189, 11.718], [1.735, 1.364, 9.172], [9.876, 11.793, 10.47], [10.112, 9.062, 9.908], [14.347, 13.424, 11.856], [1.085, 6.791, 6.544], [12.107, 0.696, 8.831], [12.488, 11.627, 4.293], [10.098, 9.685, 1.677], [7.643, 8.758, 0.731], [12.43, 9.198, 7.659], [5.959, 5.512, 12.585], [14.491, 4.619, 7.836], [0.471, 9.14, 14.213], [9.201, 13.204, 6.683], [8.888, 4.734, 2.021], [1.867, 4.765, 14.104], [11.716, 7.164, 0.111], [4.335, 7.521, 1.165]]}}, "run_times": ["melt and quench on a learned NEP in LAMMPS, and an anneal on PET-MAD-S 1.6, 6 runs (100 atoms): 678 to 720 s each on 4 vCPUs (Intel Xeon).", "r²SCAN+rVV10 relaxation in VASP, 6 runs (100 atoms): 374 to 1,259 s each on 16 vCPUs (AMD EPYC, Intel Xeon).", "r²SCAN response to a field in VASP, 4 runs (100 atoms): 1,137 to 2,491 s each on 16 vCPUs (AMD EPYC, Intel Xeon).", "r²SCAN+rVV10 force constants in VASP, 4 runs (100 atoms): 452 to 504 s each on 16 vCPUs (AMD EPYC, Intel Xeon).", "r²SCAN+rVV10 elastic constants in VASP, 6 runs (100 atoms): 682 to 1,099 s each on 16 vCPUs (AMD EPYC, Intel Xeon).", "HSE06 levels in VASP, 4 runs (100 atoms): 222 to 273 s each on 16 vCPUs (AMD EPYC).", "r²SCAN optical spectrum in VASP, 4 runs (100 atoms): 489 to 552 s each on 16 vCPUs (AMD EPYC)."]}